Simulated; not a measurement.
{"reaction": "SiMe3(OH) → SiMe2(OH) + Me", "what": "Loss of Me from hydroxytrimethylsilane as a radical, in the gas", "ligands": {"Me": "methyl", "OH": "hydroxo"}, "about": "Each species is calculated as one uncharged molecule in vacuum, in its lowest form found, whatever its form in a real solid, liquid or vapour. Molecules are chosen to fill series, and some have never been made.", "series": ["Loss of Me from MMe3(OH) as a radical, in the gas", "Loss of X from Si(OH)X3 as a radical, in the gas", "Loss of Me from SiMe3Z as a radical, in the gas", "Loss of Me from SiMeₙ(OH)₄₋ₙ as a radical, in the gas"], "method": {"program": "The DFT code, in Gaussian basis sets, with all electrons and scalar relativity (X2C).", "structures": "Shapes, conformers and spins were searched with the learned potential OrbMol-v2. The lowest few of each spin were then relaxed in PBE0-D3(BJ), which also gave the harmonic vibrations. That used x2c-TZVPPall on C and H, and the energies' basis on other atoms.", "energies": "Single points on those structures, each with a search for lower electronic states, in x2c-TZVPPall (quadruple zeta from K on) with added diffuse functions, and with no counterpoise correction. Open shells are unrestricted, and so is a singlet where that lowers it. Each species has the spin that is lowest in ωB97M-V, which is the main method. ωB97M(2) is a double hybrid.", "CCSD(T)": "On restricted Hartree–Fock orbitals, in x2c-TZVPPall, plus MP2's change on going to x2c-QZVPPall with added diffuse functions. Hf to Hg instead have cc-pwCVTZ-PP and cc-pwCVQZ-PP, with core potentials. The valence is correlated, with any shells just under it, and the rest is frozen. It isn't extrapolated to a complete basis.", "thermal_terms": "An ideal gas at 1 bar, of rigid rotors with PBE0-D3(BJ)'s unscaled harmonic vibrations. The entropy of modes under about 100 cm⁻¹ is damped by Grimme's formula. Only one conformer counts, so entropies and free energies of floppy molecules are rough. All the methods share these terms, and the spin–orbit shift.", "charges_and_bond_orders": "Intrinsic charges and spin populations come from the DFT code's own form of intrinsic atomic orbitals, and bond orders are Wiberg–Mayer indices in similar orbitals.", "spin_orbit_coupling": "Only degenerate radicals' first-order lowering is counted, from their PBE0 orbitals, or for a free atom from the DFT code's built-in PBE atom."}, "check_against_measurements": "On 36 measured main-group bond enthalpies (nearly all to H, halogens or alkyls, and none of them to Ga or In), ωB97M-V is off by a mean of 10 kJ/mol (3.1%), and passes the marks that were set beforehand. Its changes between like molecules are 18% off, and 40 of the 40 clear ones have the right sign. The other methods' mean errors are PBE0-D3(BJ) 4.7% on 39, r²SCAN-D4 5.4% on 39, ωB97M(2) 3.3%, CCSD(T) 3.3% on 38. Cases that the two ωB97M functionals were probably fitted to don't count for those.", "check_of_the_search": "Of 139 random reactions that were searched again, with 2.5 times the effort and other random starts, 0 of 263 species and 2 of 32 saddles came out over 4 kJ/mol lower. The largest fall in a barrier was 41 kJ/mol (13%). The reaction enthalpies moved by a mean of 0.1 kJ/mol (0.04%). That leaves out 1 whose repeat hadn't ended.", "products_less_reactants": {"enthalpy_at_298_K_kJ_per_mol": {"ωB97M-V": 398.7, "PBE0-D3(BJ)": 376.0, "r²SCAN-D4": 360.0, "ωB97M(2)": 396.6, "CCSD(T)": 388.7}, "agreement": "The 5 values agree on its sign. They span 39 kJ/mol, or 10% of ωB97M-V's.", "its_parts_kJ_per_mol": {"ωB97M-V electronic energy": 413.6, "spin–orbit shift": 0.0, "PBE0-D3(BJ) zero-point energy": -20.1, "heating to 298 K": 5.2}, "PBE0-D3(BJ)_entropy_at_298_K_J_per_mol_K": 167, "ωB97M-V_Gibbs_energy_at_1_bar_kJ_per_mol": {"298 K": 349, "500 K": 315, "700 K": 281}, "D3(BJ)_dispersion's_part_of_PBE0's_value_kJ_per_mol": 7.2}, "the_broken_bond_in_PBE0-D3(BJ)": {"ligand": "Me", "distances_Å": {"Si–C": 1.87}, "bond_order": 0.85, "relaxed_force_constant_N_per_m": 286, "ligand's_intrinsic_charge_e": -0.32, "ligand's_Bader_charge_e": -0.72, "electronic_energy_to_part_the_unrelaxed_fragments_kJ_per_mol": 427, "their_relaxation_afterwards_kJ_per_mol": {"the rest": 0, "the ligand": -37}}, "ceilings_on_the_rate": {"method": "A rough ceiling, as no path was searched: the equilibrium constant, times the rate at which the two products would rejoin if every collision of hard spheres 5 Å across did so, and at most kT/h. A barrier to rejoining, a change of spin or the need to line up makes the real rate lower, perhaps by powers of ten. It's the forward rate alone, in the high-pressure limit, so a small molecule at a reactor's pressure can be far slower, and a surface far faster. The rates aren't checked against measurements, and an error of 10 kJ/mol changes one 8-fold at 300 °C. The methods share their entropies, whose error can be tenfold too, and isn't in the spread.", "200 °C": {"log10_of_the_rate_per_s": {"ωB97M-V": -25.2, "PBE0-D3(BJ)": -22.7, "r²SCAN-D4": -20.9, "ωB97M(2)": -25.0, "CCSD(T)": -24.1}, "spread_across_methods_in_powers_of_ten": 4.3, "in_ωB97M-V": {"set_by": "the products' parting", "ΔH_kJ_per_mol": 399, "log10_of_the_prefactor_of_exp(−ΔH/RT)_per_s": 18.8}}, "300 °C": {"log10_of_the_rate_per_s": {"ωB97M-V": -17.6, "PBE0-D3(BJ)": -15.5, "r²SCAN-D4": -14.0, "ωB97M(2)": -17.4, "CCSD(T)": -16.7}, "spread_across_methods_in_powers_of_ten": 3.5, "in_ωB97M-V": {"set_by": "the products' parting", "ΔH_kJ_per_mol": 398, "log10_of_the_prefactor_of_exp(−ΔH/RT)_per_s": 18.8}}, "400 °C": {"log10_of_the_rate_per_s": {"ωB97M-V": -12.2, "PBE0-D3(BJ)": -10.4, "r²SCAN-D4": -9.2, "ωB97M(2)": -12.0, "CCSD(T)": -11.4}, "spread_across_methods_in_powers_of_ten": 3.0, "in_ωB97M-V": {"set_by": "the products' parting", "ΔH_kJ_per_mol": 398, "log10_of_the_prefactor_of_exp(−ΔH/RT)_per_s": 18.7}}}, "species": [{"species": "SiMe3(OH)", "name": "hydroxytrimethylsilane", "formula": "C3H10OSi", "spin": "singlet", "starts_relaxed": {"by the learned potential": 24, "by DFT, until clearly higher": 1}, "in_PBE0-D3(BJ)": {"bonds_to_the_centre": [{"ligand": "Me", "count": 3, "distances_Å": {"Si–C": 1.87}, "bond_order": 0.85, "relaxed_force_constant_N_per_m": 286, "ligand's_intrinsic_charge_e": -0.32}, {"ligand": "OH", "count": 1, "distances_Å": {"Si–O": 1.661}, "bond_order": 0.79, "relaxed_force_constant_N_per_m": 433, "ligand's_intrinsic_charge_e": -0.47}], "angles_degrees": {"C–Si–C": [109, 111], "C–Si–O": [105, 110]}, "centre's_charge_e": {"intrinsic": 1.41, "Bader": 2.97}, "dipole_moment_D": 1.3, "highest_filled_level_eV": -7.99, "orbital_gap_eV": 7.66, "zero_point_energy_kJ_per_mol": 326.9, "entropy_at_298_K_J_per_mol_K": 370, "strongest_harmonic_infrared_bands_[cm⁻¹,km/mol]": [[743, 62], [858, 114], [888, 249], [929, 90], [1275, 119]], "atoms_Å": "Si 0.000 0.000 0.000; C 1.639 -0.864 0.254; H 2.250 -0.335 0.989; H 1.491 -1.885 0.611; H 2.212 -0.913 -0.675; C -0.991 0.028 1.575; H -0.461 0.569 2.361; H -1.182 -0.986 1.931; H -1.954 0.517 1.418; C 0.304 1.733 -0.632; H -0.638 2.258 -0.802; H 0.889 2.314 0.086; H 0.858 1.723 -1.574; O -0.938 -0.849 -1.076; H -0.595 -0.974 -1.959"}}, {"species": "SiMe2(OH)", "name": "hydroxodimethylsilicon", "formula": "C2H7OSi", "spin": "doublet", "⟨S²⟩_in_ωB97M-V": 0.751, "starts_relaxed": {"by the learned potential": 24, "by DFT, until clearly higher": 1}, "in_PBE0-D3(BJ)": {"bonds_to_the_centre": [{"ligand": "Me", "count": 1, "distances_Å": {"Si–C": 1.867}, "bond_order": 0.92, "relaxed_force_constant_N_per_m": 282, "ligand's_intrinsic_charge_e": -0.28}, {"ligand": "Me", "count": 1, "distances_Å": {"Si–C": 1.877}, "bond_order": 0.9, "relaxed_force_constant_N_per_m": 267, "ligand's_intrinsic_charge_e": -0.3}, {"ligand": "OH", "count": 1, "distances_Å": {"Si–O": 1.662}, "bond_order": 0.85, "relaxed_force_constant_N_per_m": 430, "ligand's_intrinsic_charge_e": -0.45}], "angles_degrees": {"C–Si–C": [111], "C–Si–O": [105, 111]}, "centre's_charge_e": {"intrinsic": 1.03, "Bader": 2.2}, "centre's_intrinsic_spin_population": 0.81, "dipole_moment_D": 1.12, "highest_filled_level_eV": -5.24, "orbital_gap_eV": 3.7, "zero_point_energy_kJ_per_mol": 228.6, "entropy_at_298_K_J_per_mol_K": 343, "strongest_harmonic_infrared_bands_[cm⁻¹,km/mol]": [[278, 61], [746, 84], [860, 234], [900, 43], [3938, 91]], "atoms_Å": "Si 0.000 0.000 0.000; C 0.383 -0.231 1.812; H -0.348 -0.887 2.287; H 1.375 -0.666 1.945; H 0.358 0.736 2.324; C 1.255 1.126 -0.826; H 1.270 2.099 -0.325; H 1.024 1.286 -1.880; H 2.254 0.691 -0.765; O -1.519 0.672 -0.039; H -1.889 0.867 -0.899"}}, {"species": "Me", "name": "methyl radical", "formula": "CH3", "smiles": "[CH3]", "spin": "doublet", "⟨S²⟩_in_ωB97M-V": 0.753}], "run_times": ["search over shapes, conformers and spins, with the learned potential OrbMol-v2, 3 runs (4 to 15 atoms): 14 to 26 s each on 4 vCPUs (AMD EPYC).", "PBE0-D3(BJ) relaxations and vibrations, in the DFT code, 3 runs (4 to 15 atoms): 14 to 61 s each on 4 vCPUs (AMD EPYC, Intel Xeon).", "single points in four functionals, with PBE0's charges and bond orders, in the DFT code, 3 runs (4 to 15 atoms): 15 to 59 s each on 4 vCPUs (AMD EPYC).", "CCSD(T) in a triple-zeta basis, and MP2 in a quadruple-zeta one, in the DFT code (15 atoms): 36 s on 16 vCPUs (AMD EPYC).", "CCSD(T) in a triple-zeta basis, and MP2 in a quadruple-zeta one, in the DFT code (11 atoms): 79 s on 8 vCPUs (AMD EPYC).", "CCSD(T) in a triple-zeta basis, and MP2 in a quadruple-zeta one, in the DFT code (4 atoms): 4 s on 4 vCPUs (AMD EPYC).", "PBE0-D3(BJ) single points of the two unrelaxed fragments, in the DFT code (11 atoms): 5 s on 4 vCPUs (AMD EPYC)."]}